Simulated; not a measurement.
{"step": "SiICH3* → SiCH3* + I*", "face": "C49-TiSi₂(021)", "about": "Part of a network of reactions for the thermal atomic layer deposition of TiSi2 on itself. The slab was cut from the crystal at rev-vdW-DF2's lattice (a = 3.537, b = 13.585, c = 3.572 Å), and is 8.6 Å thick, with its lowest 56% of atoms held and Si outermost. In rev-vdW-DF2 it had the lowest surface energy, by only 0.1%, of 34 endings of 9 low-index faces that aren't polar, each in its smallest cell, at chemical potentials midway between those of the film's equilibria with its two neighbouring solids. In rev-vdW-DF2's tests of this slab with Cl, CO and an adatom, a finer k-mesh than the energies' moved an energy of adsorption by up to 0.010 eV (0.7%), a wider cell (where the site was the same) by 0.01 eV (0.8%), and more held layers by 0.04 eV (3.3%), where the percentages are of those energies' mean size. By rev-vdW-DF2's static energies this ending would take up more Si even at the film's Si-poor limit, so a lone fragment here binds to a face that would probably be partly covered. The solid TiSi2 of a cycle's reactions is the usual form, against which this one's static energy is -0.015 eV an atom in rev-vdW-DF2. The film is taken to be this form of the crystal, though it may grow in another, or be amorphous.", "method": "Plane-wave PAW DFT in our DFT code. rev-vdW-DF2 made the structures and vibrations, from starts that learned potentials proposed, and r²SCAN+rVV10, optB88-vdW and RPBE are single points on those structures. optB88-vdW is close kin to rev-vdW-DF2, so their agreement shows little, and RPBE has no dispersion, so it binds large fragments too weakly. A star marks what is adsorbed. Each fragment is alone in its cell on a clean face, where a film that grows is crowded and rough. Energies are electronic, with no zero-point energy unless they say so. The slab is Ti30Si60, with its lowest 50 atoms held, in a cell of 1.36 nm² by 25 Å, with a dipole correction. Its k-mesh is 2×2 shifted for structures and 3×3 for energies, which are extrapolated from a Gaussian smearing of 0.2 eV. Each energy had a search for lower electronic states. rev-vdW-DF2's also tested for a magnet, and the other methods have spin only where it found one. Wavenumbers are with the slab held still, so by the reduced mass the stretch of a bond to one of its atoms is too low, by up to about half where that atom is much the lighter. Reactants and products are each at their lowest found, and apart, from runs that aren't among those timed here. Atoms count as bonded within 1.22 times the sum of their covalent radii plus 0.1 Å, and hollows of different stacking aren't told apart.", "search": "The learned potential PET-MAD began 18 scans and 40 guesses with the bonds half made, and refined the lowest, which it also tried at 24 other places. Another learned potential climbed from 32 copies of the lowest tops. DFT tried 3 of the lowest paths, and a lower one may exist. Moves between sites and conformers are taken to be faster than the step. One calculator jumped between all these structures, which is the likely cause of any warning on its trajectory's energy.", "known_errors": ["Against 15 barriers of small molecules on Ru, Rh, Ir and NiAl, derived from measurements (three are those of functionals that match molecular beams, one of them RPBE), the mean absolute error was 0.41 eV (46% of the mean size) in rev-vdW-DF2, 0.50 (55%) in r²SCAN+rVV10, 0.35 (39%) in optB88-vdW and 0.16 (18%) in RPBE. On average rev-vdW-DF2 put the 7 from the gas 0.56 eV (77%) too low, the 5 splittings on the surface 0.29 eV (31%) too low and the 3 recombinations 0.28 eV (22%) too high. In rev-vdW-DF2, 29 differences between them of over 0.2 eV (0.87 on average) were 58% off, and 86% had the right sign. So rev-vdW-DF2 missed our pass mark (0.2 eV and 25%, with differences under 50% off and 85% right in sign). RPBE met it. Trends between faces are barely tested. No measured case had a halogen, a precursor or a large ligand, or was on Mo or a silicide.", "A random 162 steps were searched again on PET-MAD alone, about three times as hard and from another seed. In rev-vdW-DF2 its top was over 0.1 eV lower (about 14% of a typical barrier) in 24, and that much higher in 11. Only 10 of the lower ones were converged saddles that lead to the products, and those were at most 0.5 eV lower.", "As a test of the program alone, VASP made r²SCAN+rVV10 single points on the same structures for 1099 steps of smaller fragments without spin. Its barriers differed from our DFT code's by a mean 0.004 eV (0.6% of their mean size), and by at most 0.03."], "outcome": "On the lowest proposed path DFT couldn't converge this step's saddle, so the barrier is only an estimate, which may be too high or too low. The top is no stationary point: DFT relaxed it with its reacting coordinates held where PET-MAD's path was highest, and with springs on any other bond within the adsorbate that was about to part. ", "reaction_energy_eV": {"rev-vdW-DF2": -0.79, "r²SCAN+rVV10": -0.83, "optB88-vdW": -0.67, "RPBE": -0.64, "range": "0.19 eV, 26% of their mean size (0.16 eV without RPBE)", "signs": "agree"}, "in_rev-vdW-DF2": {"apart": {"SiICH3*": "Si to 2 Si", "SiCH3*": "Si to 4 Si and 2 Ti", "I*": "I to 1 Si and 1 Ti"}, "at_the_top": {"bonds_to_the_slab_Å": {"Si5–Ti(s)": [2.41], "Si5–Si(s)": [2.44, 2.92], "I6–Si(s)": [2.64], "I6–Ti(s)": [2.96]}, "own_bonds_Å": {"C1–H2": 1.1, "C1–H3": 1.1, "C1–H4": 1.1, "C1–Si5": 1.88, "Si5–I6": 3.05}, "bader_charge_e": -0.32, "bader_charges_e": {"C1": -0.73, "H2": 0.05, "H3": 0.03, "H4": 0.04, "Si5": 0.7, "I6": -0.4}, "work_function_eV": {"clean": 4.95, "with_it": 4.32}, "d_band_centre_of_the_bonded_atoms_when_clean_eV": 1.01, "largest_move_of_a_slab_atom_Å": 0.32, "wavenumbers_cm-1": "28 56 64 81 103 123 168 178 250 685 735 754 1219 1389 1395 2939 3012 3039", "structure_Å": "C1 0.00 0.00 2.96; H2 -0.94 0.54 3.18; H3 -0.02 -0.97 3.47; H4 0.84 0.60 3.35; Si5 0.18 -0.27 1.11; I6 1.99 -2.68 1.62; Ti(s) 0.39 0.41 -1.20; Si(s) -1.36 -1.59 -0.25; Si(s) 2.77 0.58 0.04; Ti(s) 3.04 -1.93 -1.04; Si(s) 1.23 -4.02 -0.52"}}, "run_times": ["a search for a fragment's poses with the learned potential PET-MAD (96 atoms): 500 s on 16 vCPUs (AMD EPYC).", "a search for a step's saddles with the learned potential PET-MAD (96 atoms): 1,096 s on 16 vCPUs (Intel Xeon).", "rev-vdW-DF2 search for a saddle and its ends in our DFT code, with the learned potential PET-MAD choosing the steps, 2 runs (96 atoms): 296 to 2,771 s each on 16 vCPUs (AMD EPYC, Intel Xeon).", "rev-vdW-DF2 relaxation of a slab in our DFT code (90 atoms): 52 s on 16 vCPUs (Intel Xeon).", "rev-vdW-DF2 single point on a slab in our DFT code, with a search for lower electronic states, 3 runs (90 to 96 atoms): 31 to 283 s each on 16 vCPUs (AMD EPYC, Intel Xeon).", "r²SCAN+rVV10 single point on a slab in our DFT code, with a search for lower electronic states, 2 runs (90 to 96 atoms): 119 to 446 s each on 16 vCPUs (AMD EPYC, Intel Xeon).", "optB88-vdW single point on a slab in our DFT code, with a search for lower electronic states, 2 runs (90 to 96 atoms): 33 to 59 s each on 16 vCPUs (AMD EPYC).", "RPBE single point on a slab in our DFT code, with a search for lower electronic states, 2 runs (90 to 96 atoms): 42 to 44 s each on 16 vCPUs (AMD EPYC).", "searches for saddles and their ends with a learned potential, and not DFT (96 atoms): 15 s on one shared H100.", "rev-vdW-DF2 force constants of an adsorbate by finite differences in our DFT code (96 atoms): 1,759 s on 16 vCPUs (Intel Xeon)."]}